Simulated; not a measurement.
{"formula": "Cr2GeC", "space_group": "P6_3/mmc", "property": "the elastic constants, and the bulk, shear and Young's moduli", "method": {"name": "small strains, starting from the crystal as relaxed in rVV10", "program": "VASP 6.6.1", "run_in": "rVV10", "as_run": ["VASP strained the relaxed crystal, in rVV10."], "in_general": "The cell is strained slightly along each independent direction, its atoms are relaxed, and the elastic constants are read from the stresses, in the ground state's own method and magnetic order. The moduli are Hill's means for a dense polycrystal at 0 K. They say how a perfect crystal gives at first, and nothing of when it yields or breaks. Our DFT code, VASP or ABINIT gives the forces and stresses, and our own scripts fit the constants to them. Outside our DFT code they also relax the atoms, and they correct VASP's stress for its cutoff."}, "notes": ["VASP strained the relaxed crystal, in rVV10."], "values": {"bulk_modulus_in_GPa": 176, "shear_modulus_in_GPa": 83, "Young's_modulus_in_GPa": 215}, "structure": {"cell": {"a": 2.971, "c": 12.051}, "sites": [["Cr", "4f", "1/3", "2/3", 0.5858], ["Ge", "2c", "1/3", "2/3", 0.25], ["C", "2a", 0, 0, 0]], "relaxed_in": "rVV10", "starting_structure": "a calculated one from the Materials Project"}, "notes_on_the_results": {"notes": ["Elastic constants in GPa (atoms relaxed under strains of about 2%, x along a and y in the plane of a and b, averaged over magnetic domains): C₁₁ = 268, C₁₂ = 125, C₁₃ = 121, C₃₃ = 315, C₄₄ = 91.9.", "A polycrystal, by Hill's mean: bulk modulus 176 GPa, shear modulus 82.8 GPa, Young's modulus 215 GPa, Poisson's ratio 0.30."]}, "run_times": {"this_calculation": ["The learned potential PET-OMat, finite-difference Hessian to precondition DFT's relaxation, 7 runs (16 atoms): 8 to 9 s each on 4 vCPUs (Intel Xeon), summing to 62 s.", "VASP, rVV10 relaxation in a fixed cell for the elastic constants, 7 runs (16 atoms, 1,045 k-points, spin-polarised): from 22 min (2 steps) to 3.0 h (3 steps) on 32 vCPUs, summing to 12 h.", "Together these used 374 vCPU-hours."]}}